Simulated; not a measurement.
{"formula": "Ti2NbBi", "space_group": "P4/mmm", "property": "surface energy and work function", "of": {"face": "(0 0 1)", "terminations": ["Ti, with Nb at 1.42 Å beneath it as cut", "Bi, with Ti at 1.63 Å beneath it as cut"]}, "method": {"name": "r²SCAN on a slab", "program": "dft", "known_error": "In our r²SCAN tests, work functions were 0.2 eV too low on average and up to 0.7 (37 faces of 16 crystals), and five elements' mean surface energies within 21% of measurement; compounds' are untested."}, "notes": ["The surface stress is rough: in our test on one face of a metal, it went from 0.8 to 1.9 N/m with the mesh and the thickness.", "The cut breaks 32.2 Ti–Bi (2.98 Å), 8.1 Nb–Bi (3.05 Å) and 8.1 Ti–Ti (3.25 Å) bonds per nm², for the two new faces together.", "The slab's two sides differ, so its energy and stress are their means, and any pair of numbers is in the order of the terminations.", "The slab is bare and stoichiometric. A learned potential (PET-OMat) chose its cut and starting positions, from which r²SCAN relaxed it, with its middle held. A reconstruction may have been missed, and no other thickness was tried.", "The values leave out spin–orbit coupling."], "values": {"mean_surface_energy_J_per_m2": 1.16, "work_function_eV": [3.5, 4.29], "mean_tensile_surface_stress_averaged_over_directions_N_per_m": 3.3, "outer_atoms_move_out_from_slab_middle_A": [{"Ti": -0.03}, {"Bi": 0.06}]}, "structure": {"cell": {"a": 3.524, "c": 6.101}, "sites": [["Ti", "2g", 0, 0, 0.2335], ["Nb", "1c", 0.5, 0.5, 0], ["Bi", "1d", 0.5, 0.5, 0.5]], "relaxed_in": "r²SCAN", "starting_structure": "a calculated one from the Open Quantum Materials Database", "slab": {"atoms": 12, "thickness_A": 18.3, "surface_cell": {"a": 3.52, "b": 3.52, "gamma": 90.0}}}, "ground_state": {"method": "r²SCAN", "program": "dft", "energy_above_hull_meV_per_atom": 19, "magnetic_order": "none"}, "notes_on_the_results": {"notes": ["Another cut of this face gives 1.01 J/m²."]}, "run_times": {"this_property": ["The learned potential PET-OMat, first guess at the structure, which DFT may not use (4 atoms): 10 s on 4 vCPUs (AMD EPYC).", "The learned potential PET-OMat, screening and relaxations of candidate slabs, 3 runs (at most 112 atoms): from 20 s (1 face) to 95 s (14 faces) on 16 vCPUs (AMD EPYC), summing to 2.4 min.", "r²SCAN relaxation in a fixed cell (12 atoms, 121 k-points, cell with vacuum, 4 steps): 37 s on 4 vCPUs (Intel Xeon 6975P-C).", "r²SCAN relaxation in a fixed cell (24 atoms, 64 k-points, cell with vacuum, 5 steps): 25 s on 16 vCPUs (Intel Xeon).", "r²SCAN single point, 5 runs: from 7 s (4 atoms, 2,816 k-points) to 90 s (24 atoms, 121 k-points, cell with vacuum) on 4 vCPUs, summing to 3.2 min.", "r²SCAN relaxation in a fixed cell, 4 runs (cell with vacuum): from 24 s (16 atoms, 66 k-points, 6 steps) to 55 s (32 atoms, 36 k-points, 6 steps) on 16 vCPUs, summing to 2.5 min.", "r²SCAN single point, 5 runs: from 8 s (8 atoms, 1,368 k-points) to 2.0 min (32 atoms, 72 k-points, cell with vacuum) on 16 vCPUs, summing to 3.9 min.", "r²SCAN single point, 2 runs: 29 s (4 atoms, 2,736 k-points) and 54 s (8 atoms, 1,520 k-points) on 4 vCPUs (Intel Xeon).", "Together these used 2.8 vCPU-hours.", "These runs were for 6 cuts of its faces together."]}}